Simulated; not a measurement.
{"molecule": "OsCp", "what": "The cross section and rate for the ionisation of (cyclopentadienyl)osmium by electrons, with its polarisability, in the gas", "formula": "C5H5Os", "ligands": {"Cp": "cyclopentadienyl"}, "about": "Each species is calculated as one molecule in vacuum, in its lowest form found. Molecules are chosen to fill series, and some have never been made.", "series": ["The ions of MCp, in the gas", "The ions of OsX, in the gas"], "method": {"structure": "The lowest form found of the neutral, a doublet, from starts that the learned potential OrbMol-v2 proposed. It was relaxed in ωB97X-D3(BJ), in PySCF.", "cross_section": "The binary-encounter-Bethe (BEB) model of Kim and Rudd (Phys. Rev. A 50, 3954), a formula with no fitted constant, on the binding and kinetic energies of Hartree–Fock orbitals from PySCF 2.15.1. Those are in def2-TZVP. The level with the largest share (99%) of the orbital that ωB97X-D3(BJ)'s ion lacks is moved to ωB97M-V's vertical ionisation energy, as is any that lies above that, and the others keep Hartree–Fock's energies, which are often too deep. The rates depend strongly on those levels, so they're rougher than the peak. It's the total over all the ions that a collision gives, but leaves out excitation followed by autoionisation. Orbitals of like energies are listed together. Atoms beyond Ne have that basis uncontracted, and SBKJC core potentials, after Huo and Kim (Chem. Phys. Lett. 319, 576). Ionisation from those cores is left out.", "on_G₀W₀'s_levels": "The same sum, on ωB97X-D3(BJ)'s orbitals in that basis, with their binding energies from PySCF's G₀W₀ (density-fitted, by analytic continuation), and with no level moved. Each estimates a band of the photoelectron spectrum, without spin–orbit coupling, though beyond about 20 eV a real band often breaks up into satellites. Levels that DFT puts deeper than 40 eV only keep DFT's energies, and are marked so. A level's make-up is Löwdin's, in the free atoms' orbitals. Each spin has levels of its own, which only roughly stand for the ion's multiplets.", "dipole_and_polarisability": "ωB97M-V without its VV10 term, in PySCF, with all electrons in x2c-TZVPPall and diffuse functions. The polarisability is the electronic part alone, from the dipole in small static fields."}, "checks_against_measurements": ["On 1 measured peak cross section of a transition metal's compound, BEB on Hartree–Fock's levels is off by 0.30 Å² (2.0%), but that is too few to judge. BEB on G₀W₀'s levels is off by 9.7%.", "The rates, and the cross sections away from the peak, aren't checked.", "On 23 measured first photoelectron bands of transition metals' compounds (mostly closed shells), G₀W₀ is off by a mean of 0.25 eV (2.6%) and at most 0.7 eV, which passes the limit of 5% that was set beforehand. Their deeper levels aren't checked.", "On 16 measured polarisabilities (of hydrides, halides, three metallocenes and OsO4), ωB97M-V is off by a mean of 0.31 Å³ (3.6%), which passes the limit of 6% that was set beforehand, as do its trends. It had no case like this one, so this counts as unchecked."], "doubts": ["Some of these results are doubtful; see the notes after them."], "vertical_ionisation_energy_eV": {"ωB97M-V": 5.96, "PBE0-D3(BJ)": 6.09, "r²SCAN-D4": 6.21, "B2GP-PLYP-D3(BJ)": 6.05, "CCSD(T)": 6.16}, "Hartree–Fock_orbitals_[binding_eV,kinetic_eV,electrons]": [[6.0, 12.2, 1, "moved to the ionisation energy"], [9.2, 50.2, 4], [9.8, 52.1, 1], [10.2, 51.3, 1], [10.9, 34.8, 4], [15.1, 36.6, 4], [15.3, 27.6, 2], [16.1, 33.7, 4], [20.2, 26.9, 2], [21.0, 36.0, 4], [27.1, 41.6, 4], [32.7, 39.2, 2], [61.5, 56.0, 6], [106.4, 42.5, 2], [306.5, 435.9, 10]], "BEB_cross_section_Å²": {"8 eV": 0.818, "10 eV": 1.67, "12 eV": 3.05, "15 eV": 5.08, "20 eV": 8.45, "30 eV": 13.1, "50 eV": 16.6, "70 eV": 17.2, "100 eV": 16.5, "200 eV": 12.9, "500 eV": 7.57, "1000 eV": 4.59}, "its_peak": {"eV": 68, "Å²": 17.2}, "BEB_rate_coefficient_for_Maxwellian_electrons_m³_per_s": {"kT = 2 eV": {"value": 2.2e-15, "with_the_methods'_highest_and_lowest_ionisation_energies": [1.9e-15, 2.2e-15]}, "kT = 3 eV": {"value": 9.5e-15, "with_the_methods'_highest_and_lowest_ionisation_energies": [8.7e-15, 9.5e-15]}, "kT = 5 eV": {"value": 3.9e-14, "with_the_methods'_highest_and_lowest_ionisation_energies": [3.7e-14, 3.9e-14]}, "kT = 10 eV": {"value": 1.5e-13, "with_the_methods'_highest_and_lowest_ionisation_energies": [1.4e-13, 1.5e-13]}}, "on_G₀W₀'s_levels": {"G₀W₀_levels_[binding_eV,kinetic_eV,electrons,make-up]": [[6.0, 14.2, 1, "80% Os 6s"], [7.8, 49.3, 5, "86% Os 5d"], [8.1, 50.4, 1, "89% Os 5d"], [10.7, 37.5, 4, "74% C 2p, 22% Os 5d"], [13.9, 37.1, 4, "77% C 2p"], [14.1, 28.1, 2, "86% C 2p"], [14.9, 34.3, 4, "66% C 2p, 26% H 1s"], [18.4, 27.2, 2, "52% C 2p, 28% H 1s"], [18.8, 36.9, 4, "47% C 2p, 26% C 2s"], [23.5, 42.6, 4, "54% C 2s, 28% C 2p"], [27.9, 39.8, 2, "60% C 2s, 25% C 2p"], [55.1, 56.5, 5, "99% Os 5p", "DFT's"], [56.0, 56.1, 1, "97% Os 5p", "DFT's"], [95.8, 43.4, 2, "97% Os 5s", "DFT's"], [280.5, 435.4, 10, "99% C 1s", "DFT's"]], "BEB_cross_section_Å²": {"8 eV": 0.804, "10 eV": 2.48, "12 eV": 4.19, "15 eV": 6.66, "20 eV": 10.7, "30 eV": 16.0, "50 eV": 19.7, "70 eV": 20.1, "100 eV": 19.1, "200 eV": 14.9, "500 eV": 8.62, "1000 eV": 5.2}, "its_peak": {"eV": 66, "Å²": 20.1}, "BEB_rate_coefficient_for_Maxwellian_electrons_m³_per_s": {"kT = 2 eV": 2.7e-15, "kT = 3 eV": 1.2e-14, "kT = 5 eV": 5e-14, "kT = 10 eV": 1.8e-13}, "agreement": "Its first level, at 6.04 eV, is 4% above ωB97M-V's vertical ionisation energy without its spin–orbit shift. Its peak is 17% above that on Hartree–Fock's levels, and its rate at kT = 3 eV is 29% above theirs."}, "in_ωB97M-V": {"dipole_moment_D": 2.67, "mean_polarisability_Å³": "It has no value, since the dipole didn't change linearly with the field."}, "atoms_in_ωB97X-D3(BJ)_Å": "Os 0.000 0.000 0.000; C 0.818 1.342 1.422; C -0.365 1.908 0.848; C -1.461 1.033 1.138; C -0.955 -0.075 1.892; C 0.454 0.116 2.068; H 1.814 1.752 1.358; H -0.417 2.821 0.274; H -2.483 1.170 0.820; H -1.529 -0.919 2.242; H 1.127 -0.559 2.574", "notes_on_the_results": {"doubts": ["OsCp keeps 2 imaginary modes, of up to 76i cm⁻¹, which pushing the atoms that way didn't remove."]}, "run_times": ["ωB97X-D3(BJ) relaxations of a neutral species, with its vibrations, and its single points in four functionals and with spin–orbit coupling, and its ions at that structure, its Hartree–Fock orbitals and its dipole in small fields, in PySCF (11 atoms): 1,251 s on 8 vCPUs (AMD EPYC).", "ωB97X-D3(BJ) single points of a neutral and its cation, with the neutral's Hartree–Fock orbitals and G0W0 levels, in PySCF (11 atoms): 108 s on 8 vCPUs (Intel Xeon)."]}